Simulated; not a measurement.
{"formula": "KCdTiCl6", "space_group": "C2/c", "property": "magnetic ordering temperature, exchange couplings and magnons", "method": {"name": "r²SCAN+U+rVV10 (U = 1.4 eV on Ti) fit to collinear orders' energies, with a classical Monte Carlo", "program": "The DFT code and UppASD 6.0.2", "known_error": "On oxides and fluorides with a U it was mostly too low, and came within a quarter of the measured ordering temperature for 7 of 9 in our first test but only 1 of 11 in a second, where it gave 0.1 to 2 times the measured one, and it was far too high for a ferromagnetic iodide."}, "notes": ["These values belong to the calculated collinear order, which may well not be the real one, and another order would have others.", "The couplings are from the energies of collinear orders, with the relaxed crystal held. 13 runs were made, in cells of up to 72 atoms. The k-meshes have 6 to 12 points.", "The Curie–Weiss temperature is much rougher than an ordering temperature, and can have the wrong sign where couplings compete.", "A coupling's neighbours are the number of such pairs that an atom of its first site has, on average.", "With the same couplings, quantum spins S would have mean-field and Curie–Weiss temperatures (S + 1)/S times as large as these classical ones.", "With a U the couplings and magnons may still be too strong. Classical spins order too low, which can hide that in the temperature.", "The remaining notes are on the crystal's structure and ground state.", "In our tests on five chlorides and bromides, the gap in r²SCAN with a U was up to 1.5 eV too narrow.", "r²SCAN+U+rVV10 can choose the wrong magnetic order, or give one to a crystal that really has none.", "A U can give moments to a compound with one d electron that really has none, as it does the metal SrVO₃, and VO₂, whose ions really pair.", "With a U, an order of the d orbitals can distort a crystal far more than it really does."], "caution": "Some of these results are doubtful; see the notes after them.", "values": {"neel_temperature_K": null, "mean_field_temperature_K": null, "curie_weiss_temperature_K": -0.81, "model_keeps_the_order": null, "magnon_bandwidth_meV": null, "mean_spins_with_what_they_induce_μB": {"Ti": 1.0}, "chief_couplings": [{"pair": "Ti–Ti", "distance_Å": 6.61, "neighbours": 4, "spins": "half opposed", "J_meV": 0.05}, {"pair": "Ti–Ti", "distance_Å": 6.65, "neighbours": 2, "spins": "opposed", "J_meV": -0.22}, {"pair": "Ti–Ti", "distance_Å": 7.56, "neighbours": 1, "spins": "parallel", "J_meV": 0.02}, {"pair": "Ti–Ti", "distance_Å": 7.56, "neighbours": 1, "spins": "parallel", "J_meV": 0.01}]}, "structure": {"cell": {"a": 6.649, "b": 11.421, "c": 13.093, "beta": 90.42}, "sites": [["K", "4a", 0, 0, 0], ["Cd", "4e", 0, 0.3279, 0.25], ["Ti", "4e", 0, 0.6657, 0.25], ["Cl", "8f", 0.1297, 0.4921, 0.8578], ["Cl", "8f", 0.1693, 0.1917, 0.8584], ["Cl", "8f", 0.204, 0.1804, 0.361]], "relaxed_in": "r²SCAN+U+rVV10 (U = 1.4 eV on Ti)", "starting_structure": "a calculated one from the Alexandria database"}, "ground_state": {"method": "r²SCAN+U+rVV10", "program": "dft", "energy_above_hull_meV_per_atom": 16, "magnetic_order": "antiferromagnetic", "kind_of_order_is_decided_in_this_method": false}, "notes_on_the_results": {"notes": ["They are fitted to E = −Σ J e·e over pairs of unit vectors, so a positive J favours parallel spins. There are 7 couplings, out to 7.6 Å, which take in those of longer bonds. Of the couplings, 2 are too small to tell from none, and taken as none. The fit misses the energies by 0.00 meV per spin, where those energies span 0.57 meV per spin.", "All of one atom's couplings add up to: Ti +0.47 meV. In such a sum each counts as positive where it favours this order. In the model, parallel spins lie 0.34 meV per spin above this order, with the structure held.", "Cooled in UppASD, the model ends in a spiral or canted state, under 0.01 meV per spin below this order. That gain is 1.3% of the cooled state's energy. In that state the Ti–Ti pairs at 6.61 Å that are opposed in this order have a mean cosine of −0.21, and the Ti–Ti pairs at 6.61 Å that are parallel in this order have a mean cosine of +0.42. The gain is under twice what the fit misses its own energies by, so it doesn't show which state is really lower.", "In a classical Monte Carlo (UppASD) the cooled state orders at 0.54 K, against 1.8 K in mean field. Since that state isn't the collinear order that was calculated, neither of its temperatures is given as a value.", "The remaining notes are on the crystal's structure and ground state.", "The crystal's relaxation began in space group P-31c with 18 atoms in the primitive cell, and didn't keep that symmetry.", "The magnetic order is undecided, since the lowest states are too close to rank with confidence.", "The gap depends on the order: in r²SCAN+U+rVV10 and on the same k-points, another state, with a net moment of 1.0 μB per formula unit, has a gap that is 0.13 eV narrower."]}, "run_times": {"this_property": ["r²SCAN+U+rVV10 single point, 13 runs (spin-polarised): from 23 s (72 atoms, 6 k-points) to 98 s (72 atoms, 8 k-points) on 16 vCPUs, summing to 12 min.", "UppASD, classical Heisenberg Monte Carlo temperature scan with the model's ground state (4 spins and 16 couplings per cell, supercells of some thousands of spins): 26 s on 16 vCPUs (Intel Xeon).", "Together these used 3.4 vCPU-hours."]}}